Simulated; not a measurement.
{"formula": "CaAl2As2O7", "space_group": "R32", "property": "Pockels effect", "method": {"name": "r²SCAN perturbation theory for χ⁽²⁾, the Raman tensors, the Born charges and the vibrations at Γ, in a clamped cell at 0 K and at low optical frequency", "program": "The DFT code, with our own scripts for combining those by Veithen, Gonze and Ghosez's formula", "known_error": "In our tests on ten bulk crystals with gaps over 1.5 eV in r²SCAN, a main entry was typically 16% from the measured one and 0.6 to 1.3 times it, but three or four times off against films of AlN and GaN, and other entries were rougher."}, "notes": ["r is in Voigt's notation, with x along a and z along c. Symmetry gives the entries that aren't listed, and all change sign in the inverted crystal.", "Each largest value is over all polarisations of the light and directions of the field. The field's sense, which isn't given, is the one that makes r positive, and its parts' signs follow that.", "A field E changes the refractive index n by −n³rE/2.", "The remaining notes are on the crystal's structure and ground state.", "The gap in r²SCAN is typically 20 to 30% too narrow, by our tests."], "values": {"largest_r_pm_per_V": 0.95, "largest_n3r_pm_per_V": 5.3, "largest_n3r_over_the_permittivity_along_the_field_pm_per_V": 0.67, "of_the_largest_r": {"light_polarised": "at θ = 82° from z and φ = 30° from x", "field": "along b", "electrons_part_pm_per_V": 0.68, "ions_part_pm_per_V": 0.27, "clamped_permittivity_along_the_field": 7.87, "vibrations_that_give_most": [{"frequency_cm-1": 175, "part_pm_per_V": 0.87, "kinetic_energy": "83% on Ca and 12% on O"}, {"frequency_cm-1": 577, "part_pm_per_V": -0.27, "kinetic_energy": "71% on O, 15% on As and 14% on Al"}]}, "r_pm_per_V": {"r11": -0.93, "r41": -0.13}, "electrons_parts_pm_per_V": {"r11": -0.7, "r41": 0.0}, "ions_parts_pm_per_V": {"r11": -0.24, "r41": -0.13}, "refractive_indices_for_light_polarised": {"across c": 1.776, "along c": 1.671}}, "structure": {"cell": {"a": 5.112, "c": 22.973}, "sites": [["Ca", "3a", 0, 0, 0], ["Al", "6c", 0, 0, 0.4262], ["As", "6c", 0, 0, 0.2293], ["O", "3b", 0, 0, 0.5], ["O", "18f", 0.0134, 0.3859, 0.9352]], "relaxed_in": "r²SCAN", "starting_structure": "a calculated one from the Open Quantum Materials Database"}, "ground_state": {"method": "r²SCAN", "program": "dft", "energy_above_hull_meV_per_atom": 18, "magnetic_order": "none"}, "notes_on_the_results": {"notes": ["The electrons' response keeps r²SCAN's own gap, which is about 4.7 eV on its k-mesh, though a mesh can miss the band edges. The cell is clamped, as above its acoustic resonances, so the part that a piezoelectric strain adds is left out.", "The product n³r is largest for about the same light and field as r.", "The ratio of n³r to the clamped permittivity along the field is largest for about the same light and field as r."]}, "run_times": {"this_property": ["r²SCAN DFPT Raman tensors and χ⁽²⁾ with their ground state (12 atoms, 3×3×3 k-mesh, 4×4×4 k-mesh for the density and further k-points of its own for the field's response): 40 s on 16 vCPUs (AMD EPYC).", "r²SCAN DFPT Γ-point phonons, permittivity and Born charges with their ground state (12 atoms, 49 k-points, further k-points of its own for the field's response): 20 s on 16 vCPUs (AMD EPYC).", "Together these used 16 vCPU-minutes."]}}